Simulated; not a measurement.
{"formula": "La2S3", "space_group": "C2/m", "property": "relaxed structure and formation energy", "method": {"name": "r²SCAN+rVV10", "program": "dft"}, "notes": ["A learned potential took the relaxation's first steps, and DFT finished it. No distortion of lower symmetry was looked for, except any that an order of spins or orbitals brings, so the crystal may be unstable against one.", "The hull is built from a list of measured and predicted phases of these elements, in the same method. Most of those were relaxed by a learned potential and then loosely by DFT, which in a few left the potential's cell as it was.", "A label such as La1 counts that element's sites, in the structure's order.", "The formation energy is relative to double hcp La and orthorhombic S₈.", "The gap in r²SCAN+rVV10 is typically 20 to 30% too narrow, by our tests."], "values": {"formation_energy_eV_per_atom": -2.375, "energy_above_hull_meV_per_atom": 164, "cohesive_energy_eV_per_atom": 5.91, "band_gap_eV": 2.41, "gap_is_direct": true, "least_direct_gap_eV": 2.41, "density_g_per_cm3": 3.98, "volume_Å3_per_atom": 31.18, "magnetic_order": "none", "dimensions_of_bonding": 3, "is_polar": false, "nearest_neighbours_Å": {"La–S": 2.85}, "neighbours": {"La1": "6 S (4 at 2.85 and 2 at 3.01 Å) [LaS₆ octahedron, angles 84 to 96°]", "La2": "6 S (2 at 2.90 and 4 at 2.93 Å) [LaS₆ octahedron, angles 86 to 94°]", "La3": "6 S (2 at 2.85, 2 at 2.88 and 2 at 2.97 Å) [LaS₆ octahedron, angles 82 to 97°]", "S1": "4 La (2 at 2.88, 1 at 2.90 and 1 at 3.01 Å)", "S2": "4 La (2 at 2.85, 1 at 2.93 and 1 at 2.97 Å)"}, "lowest_mixture_of_other_formulas": [{"formula": "La15S22", "space_group": "C2/m", "share_of_atoms": 0.911, "formation_energy_eV_per_atom": -2.482, "structure_is_by_analogy": true}, {"formula": "La10S19", "space_group": "P4_2/n", "share_of_atoms": 0.089, "formation_energy_eV_per_atom": -2.245, "structure_is_from": "the Materials Project"}], "energy_above_that_mixture_meV_per_atom": 86}, "measured": ["Measured on La2S3 (phase not stated): band gap 2.8 eV.", "Measured on La2S3 (phase not stated): band gap 2.91 eV.", "Measured on La2S3 (phase not stated): cohesive energy 6.04 eV per atom (heats of formation).", "Measured on La2S3 (phase not stated): density 4.86 g/cm³.", "Measured on La2S3 (phase not stated): density 4.92 g/cm³ (293 K).", "Measured on La2S3 (D7_3, I-43d): density 4.86 g/cm³.", "Measured on La2S3 (phase not stated): formation enthalpy -1222.3 kJ/mol (298 K).", "Measured on La2S3 (phase not stated): formation enthalpy -2.661 eV/atom (298 K).", "Measured on La2S3 (phase not stated): formation enthalpy -306.8 kcal/mol (298 K).", "Measured on La2S3 (γ, Th3P4-defect structure, I-43d): optical gap 2.9 eV.", "Measured on La2S3 (Pnma): volume 25.78 Å³/atom (diffraction)."], "structure": {"cell": {"a": 7.351, "b": 12.686, "c": 7.096, "beta": 109.52}, "sites": [["La", "2a", 0, 0, 0], ["La", "2d", 0, 0.5, 0.5], ["La", "4g", 0, 0.3284, 0], ["S", "4i", 0.278, 0, 0.7696], ["S", "8j", 0.2482, 0.3424, 0.7669]], "relaxed_in": "r²SCAN+rVV10", "before_relaxation": {"source": "a calculated one from the Alexandria database", "space_group": "C2/m", "cell": {"a": 7.399, "b": 12.756, "c": 7.153, "beta": 109.62}, "sites": [["La", "2a", 0, 0, 0], ["La", "2d", 0, 0.5, 0.5], ["La", "4g", 0, 0.3283, 0], ["S", "4i", 0.2824, 0, 0.7718], ["S", "8j", 0.2474, 0.3439, 0.7708]]}}, "notes_on_the_results": {"notes": ["Through their 6 S, La1 and La3 each share edges with 8 La, and corners with 2 La (La–S–La 172 to 174°). Through its 6 S, La2 shares edges with 6 La, and corners with 6 La (La–S–La 172 to 174°).", "The crystal lies 164 meV per atom above another structure of this formula, a measured one (COD 1527122) in space group Pnma. That structure has a formation energy of −2.538 eV per atom and 25.0 Å³ per atom, and is listed with 20 atoms in its primitive cell. On its own mesh of k-points, that structure's gap is 1.3 eV in r²SCAN+rVV10.", "No moments survive from a start with parallel spins.", "The band gap is direct, at the zone-boundary point k = (0, 1, 0). Here k is in the reciprocal axes of the conventional cell."], "on_the_method": {"known_error": "On compounds with a large volume per atom in our tests, it missed measured formation enthalpies by 0.06 eV per atom and volumes by 1.7% on average. Its competing phases and elements may have used any of our builds. Put on one zero, their energies agreed within 0.13 meV per atom in nine of ten, but about one magnetic run in fifty ended in another state."}}, "run_times": {"relaxation_and_ground_state": ["The learned potential PET-MAD, first guess at the structure, which DFT may not use (10 atoms): 12 s on 4 vCPUs (AMD EPYC).", "r²SCAN+rVV10 single point (10 atoms, 36 k-points, spin-polarised): 24 s on 4 vCPUs (Intel Xeon).", "r²SCAN+rVV10 single point (10 atoms, 150 k-points): 4 s on 16 vCPUs (AMD EPYC).", "r²SCAN+rVV10 relaxation (10 atoms, 36 k-points, 4 steps): 23 s on 16 vCPUs (Intel Xeon).", "r²SCAN+rVV10 single point with band energies (10 atoms, 36 k-points, bands at 84 k-points): 8 s on 16 vCPUs (Intel Xeon).", "r²SCAN+rVV10 single point with band energies (10 atoms, 36 k-points, bands at 27 k-points): 7 s on 4 vCPUs (AMD EPYC).", "Together these used 12 vCPU-minutes."]}}